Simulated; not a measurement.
{"formula": "HfNb4Mo5", "space_group": "P4/mmm", "property": "electric field gradients and quadrupole couplings", "method": {"name": "r²SCAN", "program": "dft", "known_error": "In our tests on 74 crystals, 83 quadrupole couplings of various elements lay typically 10% from the measured ones, and within 25% four times in five, though small ones can be far off."}, "notes": ["Spin–orbit coupling is left out, which can move the gradients at and beside Hf. In our tests it moved some heavy elements' by next to nothing, and Bi's in Bi₂Se₃ by over half."], "caution": "Some of these results are doubtful; see the notes after them.", "structure": {"cell": {"a": 3.232, "c": 16.225}, "sites": [["Hf", "1a", 0, 0, 0], ["Nb", "2g", 0, 0, 0.2027], ["Nb", "2g", 0, 0, 0.4013], ["Mo", "1d", 0.5, 0.5, 0.5], ["Mo", "2h", 0.5, 0.5, 0.1071], ["Mo", "2h", 0.5, 0.5, 0.3027]], "relaxed_in": "r²SCAN", "starting_structure": "a calculated one from the Alexandria database"}, "values": {"sites": null}, "ground_state": {"method": "r²SCAN", "program": "dft", "energy_above_hull_meV_per_atom": 42, "magnetic_order": "none"}, "notes_on_the_results": {"notes": ["The gradients are for atoms at rest. Vzz is the tensor's principal value of largest size, in 10²¹ V/m², and η its asymmetry. C_Q is the size of eQVzz/h, for ⁹³Nb, which has spin 9/2 and Q = −320 mb (Stone, IAEA, INDC(NDS)-0833, 2021). A site's number counts its element's sites in the structure's order. None is given as a value, since a gradient at Nb didn't settle.", "The gradient at Nb1 didn't settle, since its Vzz of about +0.11 changes by 0.13 on a coarser mesh of k-points.", "The gradient at Nb2 didn't settle, since its Vzz of about −0.16 changes by 0.14 on a coarser mesh of k-points.", "Vzz at other sites: Hf −0.94, Mo1 −0.04, Mo2 +1.53, Mo3 −0.87. Vzz at Mo1 is unsure, since it changes much with the k-points.", "At another element's site that isn't called unsure, a coarser mesh of k-points may change the gradient by up to a quarter, or by 0.04 × 10²¹ V/m² where it is small."]}, "run_times": {"this_property": ["r²SCAN single point with electric field gradients, 2 runs (10 atoms): 13 s (1,176 k-points) and 18 s (2,352 k-points) on 16 vCPUs."]}}